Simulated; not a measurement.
{"formula": "PbBr2", "space_group": "Pnma", "property": "the band gap in LAK, TASK, mTASK or HLE17, semilocal stand-ins for a hybrid", "method": {"name": "a meta-GGA made for gaps, starting from the crystal as relaxed in r²SCAN+rVV10", "program": "VASP 6.6.1", "settings": {"functional": "HLE17"}, "run_in": "HLE17", "in_general": "Each meta-GGA is self-consistent on the ground state's structure and magnetic order, without spin–orbit coupling. In our tests against measured gaps, mean errors for s–p semiconductors and wide-gap insulators were: TASK +0.1 and −0.5 eV, mTASK +0.4 and +0.5, LAK −0.2 and −2.4, HLE17 −0.3 and −1.7, and r²SCAN −0.6 and −2.5. All were low for oxides with empty d shells, and TASK averaged −0.7 in oxides and fluorides. VASP gives the levels, and our own scripts find the band edges. Any check in GPAW calls Libxc through a wrapper of our own for LAK and HLE17, and makes some of its PAW files afresh.", "caveats": ["HLE17's authors scaled its exchange and correlation empirically, partly to match semiconductors' measured band gaps, and this crystal may have been among those used."]}, "structure": {"cell": {"a": 8.004, "b": 4.725, "c": 9.581}, "sites": [["Pb", "4c", 0.2344, 0.25, 0.0895], ["Br", "4c", 0.0172, 0.25, 0.8384], ["Br", "4c", 0.1419, 0.25, 0.4206]], "relaxed_in": "r²SCAN+rVV10", "starting_structure": "a measured one from the Crystallography Open Database"}, "values": {"band_gap_in_HLE17_in_eV": 3.95, "excess_of_the_least_direct_gap_over_the_band_gap_in_HLE17_in_eV": 0.09}, "notes_on_the_results": {"notes": ["Band gap in HLE17, by VASP, on the structure that r²SCAN+rVV10 gave: 3.95 eV, indirect, from a point near k = (0.33, 0.47, 0.06) to a point near k = (0.41, 0, 0.39). The least direct gap is 4.04 eV, at a point near k = (0.34, 0.31, 0). Here k is in the reciprocal axes of the conventional cell.", "Band gap in r²SCAN+rVV10 itself, by our DFT code in the ground state: 3.54 eV, indirect, from a point near k = (0.39, 0.45, 0.03) to a point near k = (0.37, 0, 0.41)."]}, "run_times": {"this_calculation": ["VASP, HLE17 ground state and band-edge search (12 atoms, 45 k-points): 10 min on 16 vCPUs (AMD EPYC)."]}}